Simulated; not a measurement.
{"title": "A matched pair for the selective deposition of Mo: MoCl₅, with BuCN as the inhibitor, on TiN(100) and on Al₂O₃", "precursor": "MoCl₅ [molybdenum pentachloride]", "inhibitor": "BuCN [pentanenitrile]", "series": ["Selective deposition: MoCl₅ [molybdenum pentachloride], after each inhibitor, on two surfaces. The first is bare TiN(100), and the second is amorphous Al₂O₃ with 7.2 OH per nm²"], "method": "Plane-wave PAW DFT, on periodic slabs. Learned potentials quenched any glass and proposed the poses and paths, and r²SCAN+rVV10 refined the lowest, so it gives the structures, bond lengths and charges. The other functionals' energies are single points on those structures, with hybrids only where the slab has a gap. A lower pose or path may exist, and only a few sorts of first reaction were searched. On a layer those were up to three sorts at what is left of the surface, and one attack on the inhibitor.", "known_errors": "Such calculations failed our test of whether they predict a measured selectivity. A kinetic rule, which we fixed beforehand, turned their energies into a call of growth on one surface, on the other, or with no selectivity. It was right for 22 of 50 published cases (44%), where always saying “no selectivity” is right for 25. Of the 25 selective cases it got 6 and had 3 backwards, and it called 9 of the other 25 selective. Where all the functionals agreed it was right for 19 of 38. On 24 further cases it got 11, as does that same guess. This tests the slabs, the energies and that rule together, and says nothing of any one energy's accuracy. The simpler comparisons of rates that are given here weren't tested themselves, and neither they nor the methods' agreement should be read as a forecast of whether or where a film grows. Each surface is one small, ideal patch, which is taken to stay as it is. A rate is that of the most reactive site that was found, however scarce, so a face with few such sites can seem as reactive as one with many. Steps, grain boundaries, dirt, later reactions, the precursor's decomposition in the gas and the growth of nuclei are left out, so a ratio of first steps' rates isn't a film's selectivity. This method's transition states missed our check against measurements: r²SCAN+rVV10 put 18 of 19, mostly of small molecules on silicon and metals, lower against the gas than experiments do, and was off by 0.38 eV on average (76% of their mean size, or 3.7 decades in a rate at 250 °C), and rev-vdW-DF2 by 0.30 eV (59%). A second check judged r²SCAN+rVV10's mean errors by pass marks that we fixed beforehand. Its measurements are mostly of small molecules, and its desorptions mostly of weakly bound ones, near 200 K. The 55 free-energy barriers to desorption from metals were 22% off, mostly too high, which passes, but is no better than guessing one value for all (rev-vdW-DF2 was 30% off, mostly too low, and misses). Without Au and Ag r²SCAN+rVV10's error is 32%, which would miss. The 31 on bare oxides and graphite were 18% off, which passes (rev-vdW-DF2 was 29% off, and misses). The 20 prefactors of desorption were 1.5 decades off, mostly too high, which only just passes, but is no better than guessing one value for all. The 16 free-energy barriers to a first reaction on metals were 26% off, mostly too low, which misses (rev-vdW-DF2 was 26% off, mostly too low, and misses). The 14 free-energy barriers to a layer's decomposition on metals were 51% off, mostly too high, which misses, and is no better than guessing one value for all (rev-vdW-DF2 was 50% off, and misses). The worst was four times too high, in a perfect layer that left its fragments no free site, and 3 more layers gave no value. The 10 chances that a precursor reacts at a collision were 4.2 decades off, too high in 8, which misses, and is no better than guessing one value for all (rev-vdW-DF2 was 4.0 decades off, too high in 8, and misses). About half of those references are our estimates from the dose that saturates a face, whereas the calculation is for its best site. The 12 chances that H₂ or CH₄ reacts at a collision with a metal were 1.6 decades off, too high in 12, which passes (rev-vdW-DF2 was 1.0 decades off, too high in 10, and passes). The 43 full layers' densities were 27% off, which misses. On metals the outcome was right for 42 of 43 molecules that react on heating, and 18 of 27 that leave whole, which misses. Another 5 of its slowest cases hadn't ended. No rate was checked for a precursor of Mo, Ru or Hf, on a native oxide, or for any precursor on a layer. The Al₂O₃ slab isn't in its lowest form. The values here count from the slab as it was prepared, unless they say otherwise.", "definitions": "Energies are electronic ones, in eV, with no zero-point term. A binding energy, a top and a reaction energy count from the surface and the molecule apart, and are negative where they lie lower. A reaction's top is its highest saddle, or what stands in for one, and its products may lie higher still. Its barrier is that top above the whole molecule's bound state, as it's given. No barrier was searched between that state and the gas or a path's start, so the desorption barrier is taken as the binding's size. A reaction's values are those of the site where its path was followed, and its product may lie lower at another. A table of the fastest reaction's rates takes each method's own fastest at each temperature. But on a layer each reaction's way in from the gas was followed too, and gives the top where it's the harder step. A star marks what is bound to the surface, and ·H a molecule or ligand that has taken up a hydrogen.", "rates": {"about": "Rates are by transition-state theory, from each named method's energies on r²SCAN+rVV10's structures, with a value for each temperature. The spread is the range of the methods' logarithms. rev-vdW-DF2 and optB88-vdW are close kin, so their agreement shows little. Gases are ideal, with their translation, rigid rotation, symmetry number and spin. Calculated vibrations are r²SCAN+rVV10's harmonic ones, of the whole molecule and of the surface's light atoms that it engages. A small imaginary one counts as real, and any under 50 cm⁻¹ is raised to that. Vibrations from the clean face are r²SCAN+rVV10's harmonic ones for the same sort of state without the inhibitor, so they leave out any entropy that crowding takes. Estimated vibrations come from a rule of ours, which turns a gas's rigid motions into soft vibrations and is fitted to calculated ones, so their prefactors are only typical ones. On 919 calculated states, most of them outside that fit, it misses the free energy's thermal part by 12% on average (about 13-fold in a rate at 280 °C), and by far more with bulky ligands, so it's shifted to match a like calculated state where there is one. Every site is taken to cover 0.2 nm², to match the calculated one, to ignore its neighbours and to trap each molecule that strikes it while it's empty. Desorption follows from that by detailed balance. “At once” marks a constant over kT/h, about 10¹³ s⁻¹, where this theory fails and no spread is given. A reaction's rate is how fast an unreacted site is converted for good, if that were its only reaction. A product can fall back until its by-product leaves, or until a further step uses it up, which is assumed to take a second. Only the time that a site spends unreacted is counted, so a rate can exceed that step's. An H atom that splits off an arriving molecule on a metal is assumed not to return. The rate includes the wait for a molecule, so it can't exceed the collisions, and methods that all reach that limit may still differ on the barrier. Tunnelling, other conformers and a weakly bound molecule's free gliding are left out, so the spread isn't the whole error. These are single steps on an ideal face, and not rates of growth.", "celsius": [250, 400, 550], "pressures_Pa": {"precursor": 10, "inhibitor": 100}}, "surfaces": {"TiN(100)": {"is": "bare TiN(100)", "work_function_eV": {"r²SCAN+rVV10": 2.79}}, "Al₂O₃": {"is": "amorphous Al₂O₃ with 7.2 OH per nm²", "note": "This is one patch of 1.1 nm² of one glass, whose sites differ from each other and from other patches'.", "its_form_here": "These are the values of another form of the surface, 0.15 eV below the prepared one in r²SCAN+rVV10, to which it relaxed once a molecule was taken off.", "slab's_band_edges_from_the_vacuum_eV": {"r²SCAN+rVV10": {"highest_filled": -6.02, "lowest_empty": -1.62}, "HSE06-D3(BJ)": {"highest_filled": -6.81, "lowest_empty": -1.44}}}}, "precursor_on_the_clean_surfaces": {"TiN(100)": {"cell": "1.16 nm², 104 atoms before the gas, 3×3 k-points and 510 eV", "whole_molecule": {"held_by": "4 bonds between its Cl and the face's Ti and 1 bond between its Mo and the face's N", "shortest_distances_Å": {"its Cl to the face's Ti": 2.42, "its Mo to the face's N": 2.23}, "its_most_stretched_bond": "Mo–Cl, by 10%", "bader_charge_of_the_bound_molecule_e": -1.43, "binding_energy_eV": {"r²SCAN+rVV10": -6.57, "rev-vdW-DF2": -5.69, "optB88-vdW": -5.89, "spread": "0.88 eV (13%)"}, "vibrations": "calculated", "desorption": {"log10_prefactor_per_second_at_400_C": 18.9, "log10_rate_constant_per_second": {"r²SCAN+rVV10": [-43.1, -29.3, -20.5], "rev-vdW-DF2": [-34.6, -22.7, -15.1], "optB88-vdW": [-36.6, -24.2, -16.4], "spread": [8.5, 6.6, 5.4]}}}, "fastest_reaction_by_r²SCAN+rVV10_at_400_C": {"equation": "MoCl₅ → MoCl₄* + Cl*", "doubts": ["Some of these results are doubtful; see the notes after them."], "sort": "scission of its Mo–Cl bond", "lengths_at_its_top_Å": {"Mo–Cl, parting": 3.46}, "bader_charge_of_the_gas's_atoms_at_its_end_e": -1.78, "top_eV": {"r²SCAN+rVV10": -5.63, "rev-vdW-DF2": -4.83, "optB88-vdW": -5.07, "spread": "0.80 eV (14%)"}, "reaction_energy_eV": {"r²SCAN+rVV10": -6.79, "rev-vdW-DF2": -5.97, "optB88-vdW": -6.19, "spread": "0.82 eV (12%)"}, "vibrations": "calculated", "log10_prefactor_per_second_at_400_C": 12.8, "notes_on_the_results": {"doubts": ["By r²SCAN+rVV10 at 400 °C its product mostly falls back, so its rate rests on the assumed further step, and would be higher if that is quicker."]}}}}, "inhibitor_on_the_clean_surfaces": {"TiN(100)": {"cell": "1.16 nm², 104 atoms before the gas, 3×3 k-points and 510 eV", "whole_molecule": {"held_by": "1 bond between its N and the face's Ti", "shortest_distances_Å": {"its N to the face's Ti": 2.2}, "bader_charge_of_the_bound_molecule_e": -0.12, "binding_energy_eV": {"r²SCAN+rVV10": -1.06, "rev-vdW-DF2": -0.92, "optB88-vdW": -1.05, "spread": "0.14 eV (13%)"}, "vibrations": "calculated", "desorption": {"log10_prefactor_per_second_at_400_C": 17.3, "log10_rate_constant_per_second": {"r²SCAN+rVV10": [8.3, 10.3, 11.5], "rev-vdW-DF2": [9.6, 11.3, 12.4], "optB88-vdW": [8.3, 10.3, 11.6], "spread": [1.3, 1.0, 0.9]}}}, "fastest_reaction_by_r²SCAN+rVV10_at_400_C": {"equation": "BuCN → C₅H₈N* + H*, by C–H scission, on the face's metal atoms", "doubts": ["Some of these results are doubtful; see the notes after them."], "sort": "scission of one of its C–H bonds on the face's metal atoms", "lengths_at_its_top_Å": {"C–H, parting": 1.64}, "bader_charge_of_the_gas's_atoms_at_its_end_e": -1.21, "vibrations": "calculated", "log10_prefactor_per_second_at_400_C": 12.7, "notes_on_the_results": {"doubts": ["By r²SCAN+rVV10 at 400 °C its H could return within a second, so its rate holds only if that H is carried off."]}}, "log10_rate_of_the_fastest_reaction_per_site_per_second": {"r²SCAN+rVV10": [-1.3, -0.9], "rev-vdW-DF2": [-3.7, -2.8, -2.1], "optB88-vdW": [-2.5, -1.8, -1.4]}, "other_reactions": [{"equation": "BuCN → C₅H₈N* + H*, by C–H scission, with the H going to the face's N", "notes_on_the_results": {"doubts": ["At 400 °C its product mostly falls back."]}}]}, "Al₂O₃": {"cell": "1.11 nm², 111 atoms before the gas, 1×1 k-points and 540 eV", "whole_molecule": {"held_by": "1 bond between its N and the face's Al", "shortest_distances_Å": {"its N to the face's Al": 2.04}, "bader_charge_of_the_bound_molecule_e": 0.01, "binding_energy_eV": {"r²SCAN+rVV10": -1.17, "rev-vdW-DF2": -1.07, "optB88-vdW": -1.28, "HSE06-D3(BJ)": -1.17, "ωB97M-V": -1.19, "spread": "0.21 eV (18%)"}, "vibrations": "calculated", "desorption": {"log10_prefactor_per_second_at_400_C": 17.5, "log10_rate_constant_per_second": {"r²SCAN+rVV10": [7.5, 9.8, 11.1], "rev-vdW-DF2": [8.5, 10.5, 11.7], "optB88-vdW": [6.5, 9.0, 10.5], "HSE06-D3(BJ)": [7.5, 9.7, 11.1], "ωB97M-V": [7.3, 9.6, 11.0], "spread": [2.0, 1.5, 1.2]}}}, "fastest_reaction_by_r²SCAN+rVV10_at_400_C": {"equation": "O–H* + BuCN → O–(BuCN·H)*", "doubts": ["Some of these results are doubtful; see the notes after them."], "sort": "addition of the face's O–H across its C≡N bond", "lengths_at_its_top_Å": {"O–H, parting": 1.22, "H–N, forming": 1.25, "C–O, forming": 2.02}, "bader_charge_of_the_gas's_atoms_at_its_end_e": 0.15, "vibrations": "calculated", "log10_prefactor_per_second_at_400_C": 11.6, "notes_on_the_results": {"doubts": ["By r²SCAN+rVV10 at 400 °C its product mostly falls back, so its rate rests on the assumed further step, and would be higher if that is quicker."]}}, "log10_rate_of_the_fastest_reaction_per_site_per_second": {"r²SCAN+rVV10": [-7.8, -9.1, -9.8], "rev-vdW-DF2": [-8.3, -9.5, -10.2], "optB88-vdW": [-7.2, -8.6, -9.5], "HSE06-D3(BJ)": [-6.8, -8.3, -9.2], "ωB97M-V": [-8.8, -9.9, -10.5], "spread": [2.0, 1.6, 1.3]}}}, "inhibitor_layers": {"TiN(100)": {"form": "a layer of C₅H₈N from BuCN, held by N–Ti and C–Ti bonds (BuCN → C₅H₈N* + ½ H₂)", "molecules_in_the_cell": 5, "molecules_per_nm2": 2.8, "height_Å": 5.3, "bonds_to_the_face": {"C–Ti": {"for_each_molecule": 1.0, "mean_Å": 2.38}, "N–Ti": {"for_each_molecule": 1.0, "mean_Å": 2.2}}, "share_of_the_face_hidden_from_above": 0.88, "widest_opening_from_above_Å": 2.0, "widest_opening_with_one_missing_Å": 5.2, "energy_of_adding_the_first_eV": {"r²SCAN+rVV10": -1.24, "rev-vdW-DF2": -0.95, "optB88-vdW": -1.12, "spread": "0.29 eV (23%)"}}, "Al₂O₃": {"form": "a layer of C₅H₁₀N from BuCN, held by C–O bonds, in place of some of the face's H (BuCN + H* → C₅H₁₀N*)", "doubts": ["Some of these results are doubtful; see the notes after them."], "molecules_in_the_cell": 5, "molecules_per_nm2": 4.5, "height_Å": 5.7, "bonds_to_the_face": {"C–O": {"for_each_molecule": 1.0, "mean_Å": 1.34}}, "hydrogen_bonds": {"the face's O–H to its N": {"for_each_molecule": 0.4, "mean_Å": 1.83}, "its N–H to the face's O": {"for_each_molecule": 0.6, "mean_Å": 1.89}}, "share_of_the_face_hidden_from_above": 0.96, "widest_opening_from_above_Å": 1.0, "widest_opening_with_one_missing_Å": 1.9, "face's_protons_left_in_the_cell": {"O–H": 2}, "energy_of_adding_the_first_eV": {"r²SCAN+rVV10": -1.14, "rev-vdW-DF2": -1.03, "optB88-vdW": -1.16, "HSE06-D3(BJ)": -1.2, "ωB97M-V": -1.0, "spread": "0.20 eV (18%)"}, "notes_on_the_results": {"doubts": ["By r²SCAN+rVV10 this form wouldn't be taken up in 100 s at 100 Pa and then stay for a second, between 100 and 300 °C, so the layer may not form.", "Its first molecule's energy is -1.14 eV in r²SCAN+rVV10, where the separate calculation of its reactions on the clean face gave -0.70, at another site or in another pose or cell."]}}}, "precursor_on_a_full_layer": {"TiN(100)": {"cell": "1.78 nm², with 230 atoms in the slab and its layer, 2×2 k-points and a cutoff of 510 eV", "not_searched": ["The products of scission of its Mo–Cl bond didn't keep their bonds as DFT relaxed them.", "The products of an attack at the N that anchors the inhibitor, with a ligand going to the face's Ti were only the bound precursor, with a bridging ligand."], "whole_molecule": {"held_by": "bonding of its Cl to the face's Ti and bonding of its Mo to an inhibitor's N", "shortest_distances_Å": {"its Mo to an inhibitor's N": 2.22, "its Cl to the face's Ti": 2.45}, "height_of_its_Mo_above_the_undisturbed_layer's_highest_heavy_atom_Å": -1.3, "bader_charge_of_the_bound_molecule_e": -1.21, "binding_energy_eV": {"r²SCAN+rVV10": -3.78, "rev-vdW-DF2": -2.89, "optB88-vdW": -3.23, "spread": "0.89 eV (24%)"}, "vibrations": "estimated", "desorption": {"log10_prefactor_per_second_at_400_C": 19.3, "log10_rate_constant_per_second": {"r²SCAN+rVV10": [-16.3, -8.4, -3.4], "rev-vdW-DF2": [-7.7, -1.7, 2.1], "optB88-vdW": [-11.1, -4.3, 0.0], "spread": [8.6, 6.7, 5.5]}}}, "fastest_reaction_by_r²SCAN+rVV10_at_400_C": {"equation": "MoCl₅ → its products* (Mo–Cl parted)", "doubts": ["Some of these results are doubtful; see the notes after them."], "sort": "the reaction of a pose as DFT relaxed it", "reaction_energy_eV": {"r²SCAN+rVV10": -3.59, "rev-vdW-DF2": -2.94, "optB88-vdW": -3.23, "spread": "0.65 eV (18%)"}, "vibrations": "estimated", "notes_on_the_results": {"doubts": ["No barrier was found on the path to its product. By r²SCAN+rVV10 at 400 °C its product mostly falls back, so its rate rests on the assumed further step, and would be higher if that is quicker.", "That nothing hinders its way from the gas is the learned potential's finding alone."]}}, "log10_rate_of_the_fastest_reaction_per_site_per_second": {"r²SCAN+rVV10": [-1.8, -1.4, -1.2], "rev-vdW-DF2": [0.5, 0.4, 0.3], "optB88-vdW": [0.0, 0.0, 0.0], "spread": [2.3, 1.8, 1.5]}}, "Al₂O₃": "It wasn't calculated, since this layer isn't shown to stay at any of these temperatures, by any of the methods."}, "precursor_on_a_layer_with_one_molecule_missing": {"TiN(100)": {"cell": "1.78 nm², with 216 atoms in the slab and its layer, 2×2 k-points and a cutoff of 510 eV", "not_searched": ["No further reaction was searched, since in the learned potential the precursor reacts freely with the face itself."], "whole_molecule": {"held_by": "bonding of its Cl to the face's Ti and bonding of its Mo to the face's N", "shortest_distances_Å": {"its Cl to the face's Ti": 2.4}, "height_of_its_Mo_above_the_undisturbed_layer's_highest_heavy_atom_Å": -2.7, "bader_charge_of_the_bound_molecule_e": -1.43, "binding_energy_eV": {"r²SCAN+rVV10": -5.62, "rev-vdW-DF2": -4.82, "optB88-vdW": -5.03, "spread": "0.80 eV (14%)"}, "vibrations": "estimated", "desorption": {"log10_prefactor_per_second_at_400_C": 19.3, "log10_rate_constant_per_second": {"r²SCAN+rVV10": [-34.1, -22.2, -14.6], "rev-vdW-DF2": [-26.3, -16.1, -9.7], "optB88-vdW": [-28.4, -17.7, -11.0], "spread": [7.8, 6.1, 4.9]}}}, "fastest_reaction_by_r²SCAN+rVV10_at_400_C": {"equation": "MoCl₅ → MoCl₄* + Cl*", "doubts": ["Some of these results are doubtful; see the notes after them."], "sort": "scission of its Mo–Cl bond", "lengths_at_its_top_Å": {"Mo–Cl, parting": 3.22}, "barrier_eV": {"r²SCAN+rVV10": 0.45, "rev-vdW-DF2": 0.44, "optB88-vdW": 0.38, "spread": "0.07 eV (16%)"}, "top_eV": {"r²SCAN+rVV10": -5.17, "rev-vdW-DF2": -4.37, "optB88-vdW": -4.65, "spread": "0.80 eV (15%)"}, "reaction_energy_eV": {"r²SCAN+rVV10": -5.75, "rev-vdW-DF2": -4.97, "optB88-vdW": -5.22, "spread": "0.78 eV (14%)"}, "vibrations": "from the clean face and estimated", "log10_prefactor_per_second_at_400_C": 13.2, "notes_on_the_results": {"doubts": ["By r²SCAN+rVV10 at 400 °C its product mostly falls back, so its rate rests on the assumed further step, and would be higher if that is quicker.", "Its saddle wasn't followed down to the reactants and the products."]}}, "log10_rate_of_the_fastest_reaction_per_site_per_second": {"r²SCAN+rVV10": [1.2, 1.0, 1.0], "rev-vdW-DF2": [1.5, 1.2, 1.1], "optB88-vdW": [1.8, 1.5, 1.3], "spread": [0.6, 0.5, 0.3]}}, "Al₂O₃": "It wasn't calculated, since this layer isn't shown to stay at any of these temperatures, by any of the methods."}, "comparison": {"about": "These are calculated steps on ideal slabs, and no forecast of whether or where a film grows, even where the methods agree. A rule that we built on such steps called 22 of 50 published cases of selective deposition rightly (44%), where always saying “no selectivity” gets 25. What follows comes from the same states as the rates above. The precursor's uptake is how often an empty site gains it for at least a second. Where the bound molecule stays that long, every collision is assumed to count, less any that a calculated saddle before that state turns back. Otherwise it's the collisions times the chance of its likeliest reaction that leaves its central atom there. It has a range where a product can fall back or carry that atom off, or where the whole molecule, if it ignored its neighbours, would fill most sites but leaves within a second, as the further step that uses that state up takes a second or no time. Where r²SCAN+rVV10 has a by-product leave within that second, its calculated exit is the further step, and gives no range. By our own criterion the inhibitor stays where a lone molecule takes the layer's form within 100 s at 100 Pa, and then can't return to the gas within a second. A form that loses an H to a metal, or an acidic one to a bare metallic nitride's N or a metal's adsorbed O (whose hop to the metal is assumed), stays instead unless it's over 0.2 eV uphill in free energy, with that H adsorbed or gone as H₂ at 0.1 Pa, and always where we lack the H's energy. The layer is then taken to be complete, unless heat removes one of its molecules, or takes one over the top of a scission on a metal (other than a β hydrogen's), within a second, which may only thin it, and the precursor then has no rate. Nor has it where a form that wouldn't last crosses such a top, or loses one of two fragments other than H, sooner than it returns to the gas. Otherwise, where no form stays the surface is taken to be clean, though a few molecules may still break there, and where only another form does, whose layer wasn't calculated, the precursor has no rate. A layer is full by our own cut-off on what a further molecule gains, and a missing molecule's site is as it was before the inhibitor came. Further bonds, cross-links and reactions of a molecule's leftover ligands are left out, and only a few sorts of loss were searched. A form that has given off a by-product is assumed not to return, though on a hydroxylated oxide it might, by taking a neighbouring OH's proton.", "the_inhibitor's_fate": {"TiN(100)": {"note": "These leave out its decomposition, which has no calculated rate.", "r²SCAN+rVV10": ["stays unless it decomposes", "stays unless it decomposes", "stays unless it decomposes"], "rev-vdW-DF2": ["reacts too slowly to stay", "reacts too slowly to stay", "reacts too slowly to stay"], "optB88-vdW": ["reacts too slowly to stay", "stays unless it decomposes", "stays unless it decomposes"]}, "Al₂O₃": {"r²SCAN+rVV10": ["doesn't stay", "doesn't stay", "doesn't stay"], "rev-vdW-DF2": ["doesn't stay", "doesn't stay", "doesn't stay"], "optB88-vdW": ["doesn't stay", "doesn't stay", "doesn't stay"], "HSE06-D3(BJ)": ["doesn't stay", "doesn't stay", "doesn't stay"], "ωB97M-V": ["doesn't stay", "doesn't stay", "doesn't stay"]}}, "log10_of_the_precursor's_uptake_on_TiN(100)_over_that_on_Al₂O₃": {"without the inhibitor": {"r²SCAN+rVV10": [0.0, 0.0, 0.0], "rev-vdW-DF2": [0.0, 0.0, 0.0], "optB88-vdW": [0.0, 0.0, 0.0], "spread": [0.0, 0.0, 0.0]}}, "at_400_C": {"the inhibitor": "By r²SCAN+rVV10, on TiN(100) the inhibitor stays unless it decomposes, and on Al₂O₃ it doesn't stay. On TiN(100) the layer's form lasts only if the H that it loses is carried off. On TiN(100) no rate is given for the layer's loss by heat or H₂. By rev-vdW-DF2, on TiN(100) it reacts too slowly to stay.", "without the inhibitor": "By r²SCAN+rVV10, on TiN(100) the precursor binds by 6.6 eV and stays, and is assumed to be taken up at every collision, which is an upper limit, as any barrier on its way in is left out. On Al₂O₃ the precursor is taken up by reacting (O–H* + MoCl₅ → O–MoCl₄* + HCl), at about 10^4 s⁻¹. On Al₂O₃ part of that reaction's way has no calculated top, so the rate may be too high. Its calculated uptake is within tenfold on the two by all 3 methods. It's over 1 s⁻¹ on both by all 3 methods."}}, "run_times": {"about": "Measured hours of all the calculations that this pair draws on, most of which other records share. A card is a GPU.", "programs": ["dft", "dft", "PET-MAD-S 1.6.0", "dft-python", "simple-dftd3 1.7"], "r²SCAN+rVV10": {"core_hours": 1048.38}, "rev-vdW-DF2": {"core_hours": 88.74}, "optB88-vdW": {"core_hours": 116.87}, "HSE06-D3(BJ)": {"core_hours": 15.94, "card_hours": 0.09}, "ωB97M-V": {"core_hours": 37.53, "card_hours": 0.03}, "searches, and other runs": {"core_hours": 472.78, "card_hours": 0.24}}}